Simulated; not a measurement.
{"formula": "BaAg5Ga2", "space_group": "Immm", "property": "Bader charges", "method": {"name": "r²SCAN, with Bader's analysis of the density", "program": "our DFT code", "known_error": "In our tests on over 100 crystals, our DFT code's and VASP's mean charges of an element differed by 0.01 e in the median, and by about 0.3 e at most, in perchlorates, where our DFT code's match a calculation with all the electrons."}, "notes": ["A Bader charge is not an oxidation state: in a salt it's usually smaller, and in an alloy it also counts how the atoms share the space.", "Our own script averages the atoms' charges, and gives any maximum of the density on a bond between two like atoms of a non-metal or metalloid to those atoms.", "Electrons between the atoms, as in an electride, count as an atom's unless the density has a maximum there."], "values": {"mean_charges_e": {"Ba": 1.28, "Ag": -0.27, "Ga": 0.04}, "mean_basin_volumes_Å3": {"Ba": 26.8, "Ag": 21.7, "Ga": 18.1}}, "structure": {"cell": {"a": 4.338, "b": 7.543, "c": 10.48}, "sites": [["Ba", "2a", 0, 0, 0], ["Ag", "2d", 0.5, 0, 0.5], ["Ag", "8l", 0, 0.1842, 0.3528], ["Ga", "4j", 0.5, 0, 0.2514]], "relaxed_in": "r²SCAN", "starting_structure": "a calculated one from the Alexandria database"}, "ground_state": {"method": "r²SCAN", "program": "our DFT code", "energy_above_hull_meV_per_atom": 77, "magnetic_order": "none"}, "run_times": {"this_property": ["Our DFT code, r²SCAN single point with Bader charges (8 atoms, 540 k-points): 27 s on 4 vCPUs (AMD EPYC)."]}}